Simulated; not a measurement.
{"formula": "Mg2NiCu3", "space_group": "R-3m", "property": "surface energy and work function", "of": {"face": "(0 1 -1 2)", "terminations": ["2 Cu, with Mg at 0.85 Å beneath it as cut", "Mg, with NiCu at 0.88 Å beneath it as cut"]}, "method": {"name": "r²SCAN on a slab", "program": "dft", "known_error": "In our r²SCAN tests, work functions were 0.2 eV too low on average and up to 0.7 (37 faces of 16 crystals), and five elements' mean surface energies within 21% of measurement; compounds' are untested."}, "notes": ["The slab has no spin, so any moment that Ni would take up at the face is left out.", "The surface stress is rough: in our test on one face of a metal, it went from 0.8 to 1.9 N/m with the mesh and the thickness.", "The slab's two sides differ, so its energy and stress are their means, and any pair of numbers is in the order of the terminations.", "The slab is bare and stoichiometric. A learned potential (PET-OMat) chose its cut and starting positions, from which r²SCAN relaxed it, with its middle held. A reconstruction may have been missed, and no other thickness was tried."], "structure": {"cell": {"a": 4.852, "c": 12.1}, "sites": [["Mg", "6c", 0, 0, 0.3728], ["Ni", "3a", 0, 0, 0], ["Cu", "9d", 0.5, 0, 0.5]], "relaxed_in": "r²SCAN", "starting_structure": "a calculated one from the Alexandria database", "slab": {"atoms": 30, "thickness_A": 17.3, "surface_cell": {"a": 4.85, "b": 4.91, "gamma": 90.0}}}, "values": {"mean_surface_energy_J_per_m2": 1.55, "work_function_eV": [4.26, 3.62], "mean_tensile_surface_stress_averaged_over_directions_N_per_m": 1.1, "outer_atoms_move_out_from_slab_middle_A": [{"Cu": -0.14}, {"Mg": -0.14}]}, "ground_state": {"method": "r²SCAN", "program": "dft", "energy_above_hull_meV_per_atom": 0, "magnetic_order": "none"}, "notes_on_the_results": {"notes": ["The cut breaks 33.6 Mg–Cu (2.86 to 2.87 Å), 8.4 Cu–Cu (2.43 Å), 8.4 Mg–Mg (2.96 Å), 8.4 Mg–Ni (2.84 Å) and 8.4 Ni–Cu (2.46 Å) bonds per nm², for the two new faces together.", "Another cut of this face gives 1.53 J/m², as the mean of its two sides.", "Another cut of this face gives 1.55 J/m²."]}, "run_times": {"this_property": ["The learned potential PET-OMat, first guess at the structure, which DFT may not use (6 atoms): 9 s on 4 vCPUs (AMD EPYC).", "The learned potential PET-OMat, screening and relaxations of candidate slabs, 4 runs (at most 112 atoms): from 41 s (1 face) to 3.5 min (12 faces) on 16 vCPUs, summing to 5.8 min.", "r²SCAN relaxation in a fixed cell, 8 runs (cell with vacuum): from 20 s (24 atoms, 64 k-points, 4 steps) to 4.6 min (48 atoms, 40 k-points, 4 steps) on 16 vCPUs, summing to 16 min.", "r²SCAN single point, 13 runs: from 20 s (24 atoms, 144 k-points, cell with vacuum) to 5.1 min (60 atoms, 64 k-points, cell with vacuum) on 16 vCPUs, summing to 21 min.", "r²SCAN single point, 3 runs (6 atoms): from 55 s (2,448 k-points) to 87 s (2,508 k-points) on 4 vCPUs (Intel Xeon), summing to 3.8 min.", "Together these used 12 vCPU-hours.", "These runs were for 8 cuts of its faces together."]}}